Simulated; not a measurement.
{"formula": "SrY3Rh8", "space_group": "R3m", "property": "relaxed structure and formation energy", "method": {"name": "r²SCAN", "program": "dft", "known_error": "On alloys and other crystals with few anions or none in our tests, it missed measured formation enthalpies by 0.05 eV per atom and volumes by 1.5% on average. Its competing phases and elements may have used any of our builds. Put on one zero, their energies agreed within 0.13 meV per atom in nine of ten, but about one magnetic run in fifty ended in another state."}, "notes": ["A learned potential took the relaxation's first steps, and DFT finished it. No distortion of lower symmetry was looked for, except any that an order of spins or orbitals brings, so the crystal may be unstable against one.", "The hull is built from a list of measured and predicted phases of these elements, in the same method. Most of those were relaxed by a learned potential and then loosely by DFT, which in a few left the potential's cell as it was.", "In our tests the cohesive energies of 22 transition metals missed by 0.4 eV per atom on average, and a compound carries its elements' errors in proportion.", "The states at the Fermi level are averaged over about 0.1 eV.", "A label such as Y1 counts that element's sites, in the structure's order.", "The formation energy is relative to fcc Sr (ferromagnetic in r²SCAN, unlike the real metal; the moments lower that metal by about 8 meV per Sr atom), hcp Y (ferromagnetic in r²SCAN, unlike the real metal; the moments lower that metal by about 40 meV per Y atom) and fcc Rh.", "Our list of phases has no other structure of this formula, so none was compared."], "structure": {"cell": {"a": 5.331, "c": 26.141}, "sites": [["Sr", "3a", 0, 0, 0], ["Y", "3a", 0, 0, 0.1244], ["Y", "3a", 0, 0, 0.5005], ["Y", "3a", 0, 0, 0.6261], ["Rh", "3a", 0, 0, 0.3128], ["Rh", "3a", 0, 0, 0.8129], ["Rh", "9b", 0.1659, 0.8341, 0.3981], ["Rh", "9b", 0.1678, 0.8322, 0.8945]], "relaxed_in": "r²SCAN", "before_relaxation": {"source": "a guess, made by putting other elements into a known structure and scaling its cell", "space_group": "R3m", "cell": {"a": 5.363, "c": 26.351}, "sites": [["Sr", "3a", 0, 0, 0], ["Y", "3a", 0, 0, 0.1239], ["Y", "3a", 0, 0, 0.501], ["Y", "3a", 0, 0, 0.6274], ["Rh", "3a", 0, 0, 0.3131], ["Rh", "3a", 0, 0, 0.8131], ["Rh", "9b", 0.1661, 0.8339, 0.3971], ["Rh", "9b", 0.1672, 0.8328, 0.8958]]}}, "values": {"formation_energy_eV_per_atom": -0.648, "energy_above_hull_meV_per_atom": 2, "cohesive_energy_eV_per_atom": 5.45, "band_gap_eV": 0.0, "states_at_fermi_level_per_eV_per_atom": 0.54, "unenhanced_sommerfeld_coefficient_mJ_per_K2_per_mol_of_atoms": 1.28, "density_g_per_cm3": 9.12, "volume_Å3_per_atom": 17.87, "magnetic_order": "none", "dimensions_of_bonding": 3, "is_polar": true, "nearest_neighbours_Å": {"Rh–Rh": 2.63, "Y–Rh": 3.08, "Sr–Rh": 3.12}, "neighbours": {"Sr": "12 Rh (3 at 3.12 and 9 at 3.16 Å) and 4 Y (1 at 3.25 and 3 at 3.26 Å)", "Y1": "12 Rh (6 at 3.09, 3 at 3.11 and 3 at 3.13 Å), 1 Sr at 3.25 Å and 3 Y at 3.27 Å", "Y2": "12 Rh (3 at 3.08, 6 at 3.10 and 3 at 3.13 Å) and 4 Y (3 at 3.27 and 1 at 3.28 Å)", "Y3": "12 Rh (3 at 3.12 and 9 at 3.16 Å), 3 Sr at 3.26 Å and 1 Y at 3.28 Å", "Rh1": "6 Rh (3 at 2.70 and 3 at 2.71 Å), 3 Y at 3.12 Å and 3 Sr at 3.12 Å [icosahedron]", "Rh2": "6 Rh (3 at 2.63 and 3 at 2.64 Å) and 6 Y at 3.13 Å [icosahedron]", "Rh3": "6 Rh at 2.63 to 2.71 Å, 4 Y (1 at 3.08, 2 at 3.09 and 1 at 3.16 Å) and 2 Sr at 3.16 Å [icosahedron]", "Rh4": "6 Rh at 2.64 to 2.70 Å, 5 Y (2 at 3.10, 1 at 3.11 and 2 at 3.16 Å) and 1 Sr at 3.16 Å [icosahedron]"}, "lowest_mixture_of_other_formulas": [{"formula": "YRh2", "space_group": "Fd-3m", "share_of_atoms": 0.75, "formation_energy_eV_per_atom": -0.774, "structure_is_from": "the Materials Project"}, {"formula": "SrRh2", "space_group": "Fd-3m", "share_of_atoms": 0.25, "formation_energy_eV_per_atom": -0.278, "structure_is_from": "the Materials Project"}], "energy_above_that_mixture_meV_per_atom": 2}, "notes_on_the_results": {"notes": ["No lower state came from starting with parallel spins."]}, "run_times": {"relaxation_and_ground_state": ["The learned potential PET-MAD, first guess at the structure, which DFT may not use (12 atoms): 18 s on 4 vCPUs (AMD EPYC).", "r²SCAN single point, 5 runs (12 atoms): from 17 s (49 k-points, spin-polarised) to 40 s (500 k-points) on 4 vCPUs (AMD EPYC), summing to 2.1 min.", "r²SCAN relaxation, 2 runs (12 atoms, 4 steps): 12 s (196 k-points) and 17 s (500 k-points) on 16 vCPUs (AMD EPYC).", "r²SCAN single point with band energies (12 atoms, 242 k-points, bands at 150 k-points): 17 s on 16 vCPUs (AMD EPYC).", "Together these used 22 vCPU-minutes."]}}